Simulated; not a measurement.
{"formula": "Ga2O3", "space_group": "Ia-3", "property": "relaxed structure and formation energy", "method": {"name": "r²SCAN", "program": "dft", "known_error": "On oxides and halides in our tests, it missed measured formation enthalpies by 0.07 eV per atom and volumes by 1% on average. Its competing phases and elements may have used any of our builds. Put on one zero, their energies agreed within 0.13 meV per atom in nine of ten, but about one magnetic run in fifty ended in another state."}, "notes": ["A learned potential took the relaxation's first steps, and DFT finished it. No distortion of lower symmetry was looked for, except any that an order of spins or orbitals brings, so the crystal may be unstable against one.", "The hull is built from a list of measured and predicted phases of these elements, in the same method. Most of those were relaxed by a learned potential and then loosely by DFT, which in a few left the potential's cell as it was.", "A label such as Ga1 counts that element's sites, in the structure's order.", "The formation energy is relative to α-Ga and O₂ molecules.", "The gap in r²SCAN is typically 20 to 30% too narrow, by our tests."], "structure": {"cell": {"a": 9.264}, "sites": [["Ga", "8a", 0, 0, 0], ["Ga", "24d", 0.286, 0, 0.25], ["O", "48e", 0.0919, 0.1394, 0.6349]], "relaxed_in": "r²SCAN", "before_relaxation": {"source": "a calculated one from the Open Quantum Materials Database", "space_group": "Ia-3", "cell": {"a": 9.307}, "sites": [["Ga", "8a", 0, 0, 0], ["Ga", "24d", 0.2857, 0, 0.25], ["O", "48e", 0.0918, 0.1395, 0.6348]]}}, "values": {"formation_energy_eV_per_atom": -2.053, "energy_above_hull_meV_per_atom": 34, "cohesive_energy_eV_per_atom": 4.89, "band_gap_eV": 3.26, "gap_is_direct": false, "least_direct_gap_eV": 3.36, "density_g_per_cm3": 6.26, "volume_Å3_per_atom": 9.94, "magnetic_order": "none", "dimensions_of_bonding": 3, "is_polar": false, "nearest_neighbours_Å": {"Ga–O": 1.93}, "neighbours": {"Ga1": "6 O at 1.99 Å [GaO₆ octahedron, angles 82 to 98°]", "Ga2": "6 O (2 at 1.93, 2 at 2.02 and 2 at 2.05 Å)", "O": "4 Ga at 1.93 to 2.05 Å"}, "shortest_distances_of_other_pairs_Å": {"Ga–Ga": 3.05}, "lowest_mixture_of_other_formulas": [{"formula": "Ga3O5", "space_group": "Pnma", "share_of_atoms": 0.8, "formation_energy_eV_per_atom": -1.747, "structure_is_from": "the Materials Project"}, {"formula": "GaO", "space_group": "Pbca", "share_of_atoms": 0.2, "formation_energy_eV_per_atom": -1.769, "structure_is_from": "our own calculations"}], "energy_above_that_mixture_meV_per_atom": -302}, "measured": ["Measured on Ga2O3 (monoclinic, C2/m): band gap 4.9 eV.", "Measured on Ga2O3 (β, C2/m): band gap 4.8 eV (298 K).", "Measured on Ga2O3 (C2/m): cohesive energy 4.94 eV per atom (heats of formation).", "Measured on Ga2O3 (α, R-3c): density 6.46 g/cm³.", "Measured on Ga2O3 (α, R-3c): density 6480 kg/m³.", "Measured on Ga2O3 (α (corundum type), R-3c): density 6.4762 g/cm³ (297 K, X-ray density).", "Measured on Ga2O3 (β, monoclinic, C2/m): formation enthalpy -2.2576 eV/atom.", "Measured on Ga2O3 (β, C2/m): formation enthalpy -260.3 kcal/mol (298 K).", "Measured on Ga2O3 (β, monoclinic, C2/m): formation enthalpy -1089.1 kJ/mol, or -2.2576 eV/atom.", "Measured on Ga2O3 (β, C2/m): smallest direct gap 4.9 eV (ARPES).", "Measured on Ga2O3 (C2/m): volume 10.44 Å³/atom (273 K, diffraction)."], "notes_on_the_results": {"notes": ["Through its 6 O, each Ga shares edges with 6 Ga, and corners with 6 Ga (Ga–O–Ga 125 to 128°).", "The crystal lies 34 meV per atom above another structure of this formula, a measured one (COD 2004987) in space group C2/m. That structure has a formation energy of −2.087 eV per atom and 10.5 Å³ per atom, and is listed with 10 atoms in its primitive cell. On its own mesh of k-points, that structure's gap is 3.0 eV in r²SCAN.", "No moments survive from a start with parallel spins.", "The band gap is indirect, from a point near k = (0.4, 0.4, 0) to Γ. The least direct gap lies at Γ. Here k is in the reciprocal axes of the conventional cell."]}, "run_times": {"relaxation_and_ground_state": ["The learned potential PET-MAD, first guess at the structure, which DFT may not use (40 atoms): 14 s on 4 vCPUs (AMD EPYC).", "r²SCAN single point (40 atoms, 3×3×3 k-mesh, spin-polarised): 14 s on 4 vCPUs (AMD EPYC).", "r²SCAN single point (40 atoms, 5×5×5 k-mesh): 9 s on 16 vCPUs (AMD EPYC).", "r²SCAN relaxation (40 atoms, 3×3×3 k-mesh, 4 steps): 9 s on 16 vCPUs (AMD EPYC).", "r²SCAN single point with band energies, 2 runs (40 atoms, 3×3×3 k-mesh): 7 s (bands at 25 k-points) and 10 s (bands at 24 k-points) on 16 vCPUs (AMD EPYC).", "Together these used 11 vCPU-minutes."]}}